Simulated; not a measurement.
{"material": "amorphous Ge₂₃In₇S₄₀Se₃₀", "family": "selector and phase-change alloys", "design": {"base": "S", "second": "In", "second_percent": 7, "third": "Se", "third_percent": 30, "fourth": "Ge", "fourth_percent": 23}, "nominal_atomic_percent": {"Ge": 23.0, "In": 7.0, "S": 40.0, "Se": 30.0}, "method": "One cell of this glass, which learned potentials quenched from the melt and DFT then relaxed. One cell's values scatter about the glass's. The melts were cooled under a load, which was chosen to bring six trial glasses near their measured densities. So fast a quench leaves more disorder than a real glass has, and the composition may really crystallise or unmix. VASP then calculated the cells in r²SCAN+rVV10 at one k-point, without spin. A cell counts as relaxed if no force is over 0.15 eV/Å. A learned potential proposes how the ions follow a strain or a field, and directions in which it slides are pinned. That can leave one cell's modulus a fifth too high. The moduli are Voigt's averages, an upper bound. Neighbours are counted within 0.4 Å of the sum of their covalent radii but not across four-membered rings, and their means are over the atoms. The mean bond length averages each kind of bond's median. The formation energy is from the elements' crystals and molecules, whose runs had their own cutoff and k-meshes, with no correction. The electrons' responses are plain r²SCAN's. The spectrum is of independent electrons on a finer mesh, with the empty bands raised by HSE06's shift. Tauc's line is fitted where α is 100,000 to 400,000 per cm. The index is at 1550 nm, from that spectrum alone. The index leaves out the defects' absorption, below the Tauc gap or under 0.25 eV in r²SCAN. A nearly gapless cell's index can be a fifth from the others'.", "check_against_measurements": {"summary": "Against measurements on chalcogenide films and glasses, this method's mean error, and its root-mean-square error in a change, were: density 3% low and 4% (32 cases, and 1 with no value); Young's modulus 14% low and 20% (32 cases); index 7% high and 11% (18 cases); dielectric constant κ 4% high and 24% (8 cases, and 2 with no value); Tauc gap 22% low and 29% (27 cases). Over amorphous materials of all sorts, they were 1% high and 2% for 50 bond lengths, and 1% high and 13% for 53 coordination numbers. Between like materials the Tauc gap did no better than predicting no change. There were too few cases to judge dielectric constant κ. No formation energy or thermal conductivity was compared.", "properties": {"density": {"bar": "met", "least_change_taken_as_resolved": "10%"}, "Young's modulus": {"bar": "missed, with an error in a change of 20%, against a bar of 13% and 44% for predicting no change", "least_change_taken_as_resolved": "22%"}, "refractive index": {"bar": "missed, with an error in a change of 11%, against a bar of 3.5% and 22% for predicting no change", "least_change_taken_as_resolved": "13%"}, "mean bond length": {"bar": "missed, with an error in a change of 2.7% among films, against a bar of 2% and 22% for predicting no change", "least_change_taken_as_resolved": "4%"}, "mean coordination number": {"bar": "missed, with an error in a change of 13% (15% among films), against a bar of 10% and 69% for predicting no change", "least_change_taken_as_resolved": "17%"}}, "failed": {"Tauc gap, between like materials": "an error in a change of 29%, against a bar of 9% and 24% for predicting no change"}}, "atoms_in_the_cell": {"Ge": 23, "In": 8, "S": 40, "Se": 30}, "density_g_per_cm3": 3.728, "youngs_modulus_gpa": 20.861, "mean_coordination": 2.733, "mean_bond_length_angstrom": 2.363, "formation_energy_ev_per_atom": -0.29, "static_dielectric_constant": 8.589, "refractive_index": 2.323, "tauc_gap_ev": 2.19, "bulk_modulus_gpa": 15.536, "shear_modulus_gpa": 8.173, "electronic_dielectric_constant": 5.413, "hse06_gap_between_levels_at_gamma_ev": 2.245, "failures": [], "structure_from_the_learned_potential": {"cubic_cell_side_angstrom": 14.067, "positions_angstrom": {"Ge": [[1.376, 5.138, 12.784], [9.036, 9.092, 3.304], [4.536, 5.368, 11.441], [3.702, 8.034, 7.542], [0.39, 0.129, 1.988], [13.586, 1.682, 8.5], [0.842, 11.195, 3.929], [5.041, 10.73, 0.04], [10.047, 3.201, 0.249], [6.181, 14.038, 1.45], [10.374, 5.95, 7.042], [9.423, 11.536, 4.992], [12.802, 10.206, 9.792], [14.048, 8.614, 12.968], [6.03, 2.519, 6.874], [8.324, 1.168, 13.193], [12.259, 5.916, 13.885], [7.18, 8.64, 0.319], [12.222, 13.544, 10.408], [1.667, 11.275, 0.548], [2.629, 11.709, 7.29], [7.903, 0.737, 4.468], [6.601, 2.533, 10.545]], "In": [[0.75, 4.301, 2.22], [1.235, 1.654, 5.198], [10.276, 2.777, 8.781], [4.717, 5.35, 5.748], [5.59, 2.912, 3.146], [2.456, 7.774, 4.635], [10.165, 9.479, 7.704], [12.728, 4.049, 5.904]], "S": [[4.416, 11.641, 10.135], [6.154, 12.096, 9.114], [1.541, 7.182, 13.697], [7.595, 10.588, 4.105], [5.296, 3.421, 12.148], [7.848, 3.077, 0.166], [6.731, 10.149, 12.777], [2.593, 6.148, 6.845], [12.74, 1.625, 5.168], [13.639, 1.161, 10.673], [6.118, 13.695, 3.66], [13.849, 10.1, 0.555], [11.961, 7.889, 12.904], [13.233, 12.218, 8.94], [2.637, 11.286, 2.602], [9.509, 11.744, 7.173], [8.238, 13.64, 0.684], [2.409, 5.17, 10.804], [5.015, 1.814, 1.073], [4.671, 12.874, 0.331], [10.122, 5.346, 13.796], [12.534, 8.971, 7.994], [9.983, 3.828, 6.471], [6.792, 4.593, 6.77], [12.773, 3.765, 8.54], [11.863, 12.333, 12.242], [2.911, 12.754, 9.298], [10.472, 1.648, 12.756], [7.504, 0.851, 6.675], [4.73, 6.75, 13.204], [3.058, 10.309, 13.161], [0.998, 4.137, 4.709], [8.027, 2.752, 3.617], [5.74, 6.111, 9.71], [4.342, 2.6, 5.354], [10.881, 9.995, 4.208], [9.269, 8.945, 1.091], [4.802, 8.233, 5.601], [2.159, 0.822, 3.103], [7.052, 0.544, 11.497]], "Se": [[6.003, 10.819, 7.329], [10.882, 10.635, 11.188], [11.053, 2.484, 2.312], [12.972, 6.09, 2.037], [4.945, 2.03, 8.9], [10.171, 0.235, 9.491], [6.917, 6.413, 13.619], [4.866, 8.137, 9.601], [0.885, 12.555, 5.914], [4.522, 11.985, 5.93], [11.902, 0.636, 7.011], [1.162, 13.505, 13.932], [13.239, 4.49, 12.278], [9.032, 8.059, 9.603], [1.709, 1.577, 7.725], [1.87, 9.485, 7.661], [8.408, 3.978, 10.177], [8.558, 7.477, 6.435], [13.114, 12.49, 2.973], [0.203, 8.964, 4.281], [5.479, 9.263, 1.847], [9.929, 13.656, 4.062], [5.143, 5.617, 3.137], [10.617, 6.33, 9.408], [0.713, 9.438, 10.892], [8.612, 6.905, 4.112], [2.986, 6.369, 2.489], [2.295, 3.596, 0.248], [12.184, 6.528, 5.684], [13.197, 2.163, 1.316]]}}, "structure_relaxed_by_dft": {"cubic_cell_side_angstrom": 14.06, "positions_angstrom": {"Ge": [[1.392, 5.153, 12.781], [9.029, 9.102, 3.309], [4.544, 5.376, 11.426], [3.739, 8.073, 7.554], [0.398, 0.135, 1.98], [13.568, 1.696, 8.502], [0.833, 11.203, 3.93], [5.041, 10.707, 0.028], [10.066, 3.168, 0.253], [6.191, 14.012, 1.459], [10.343, 5.968, 7.002], [9.412, 11.548, 5.004], [12.792, 10.17, 9.788], [14.037, 8.614, 12.96], [6.028, 2.524, 6.886], [8.338, 1.129, 13.198], [12.259, 5.911, 13.883], [7.194, 8.621, 0.315], [12.198, 13.515, 10.401], [1.655, 11.267, 0.552], [2.621, 11.72, 7.267], [7.902, 0.752, 4.467], [6.612, 2.545, 10.568]], "In": [[0.785, 4.316, 2.218], [1.241, 1.643, 5.204], [10.319, 2.815, 8.796], [4.722, 5.364, 5.75], [5.574, 2.908, 3.158], [2.439, 7.773, 4.677], [10.145, 9.458, 7.726], [12.687, 4.043, 5.894]], "S": [[4.36, 11.601, 10.074], [6.114, 12.056, 9.091], [1.543, 7.193, 13.714], [7.583, 10.615, 4.076], [5.303, 3.432, 12.172], [7.86, 3.045, 0.167], [6.722, 10.115, 12.748], [2.593, 6.18, 6.892], [12.728, 1.591, 5.157], [13.602, 1.162, 10.679], [6.101, 13.706, 3.682], [13.814, 10.103, 0.554], [11.946, 7.884, 12.886], [13.21, 12.188, 8.924], [2.637, 11.293, 2.606], [9.494, 11.753, 7.187], [8.246, 13.584, 0.699], [2.408, 5.198, 10.793], [5.037, 1.8, 1.058], [4.666, 12.848, 0.343], [10.125, 5.307, 13.764], [12.536, 8.936, 7.979], [9.99, 3.823, 6.445], [6.82, 4.586, 6.765], [12.804, 3.81, 8.557], [11.831, 12.294, 12.234], [2.9, 12.797, 9.244], [10.504, 1.59, 12.772], [7.478, 0.828, 6.678], [4.732, 6.761, 13.195], [3.045, 10.308, 13.14], [1.002, 4.152, 4.724], [8.029, 2.774, 3.634], [5.763, 6.106, 9.697], [4.312, 2.622, 5.384], [10.873, 9.991, 4.247], [9.284, 8.903, 1.094], [4.833, 8.224, 5.591], [2.182, 0.855, 3.062], [7.031, 0.532, 11.514]], "Se": [[5.986, 10.787, 7.303], [10.855, 10.603, 11.158], [11.083, 2.482, 2.329], [12.951, 6.076, 2.042], [4.953, 2.046, 8.926], [10.169, 0.246, 9.465], [6.908, 6.389, 13.613], [4.957, 8.155, 9.59], [0.878, 12.586, 5.899], [4.502, 11.985, 5.895], [11.858, 0.66, 7.043], [1.15, 13.496, 13.91], [13.248, 4.476, 12.287], [8.996, 8.004, 9.608], [1.703, 1.585, 7.747], [1.873, 9.508, 7.643], [8.411, 3.991, 10.168], [8.503, 7.495, 6.44], [13.096, 12.491, 2.963], [0.179, 8.979, 4.287], [5.48, 9.243, 1.837], [9.933, 13.669, 4.075], [5.15, 5.611, 3.121], [10.629, 6.309, 9.366], [0.715, 9.403, 10.877], [8.598, 6.916, 4.114], [2.983, 6.386, 2.502], [2.331, 3.604, 0.227], [12.149, 6.549, 5.644], [13.207, 2.164, 1.301]]}}, "run_times": ["melt and quench on a learned NEP in LAMMPS, and an anneal on PET-MAD-S 1.6, 6 runs (99 to 101 atoms): 728 to 849 s each on 4 vCPUs (Intel Xeon).", "r²SCAN+rVV10 relaxation in VASP, 6 runs (99 to 101 atoms): 244 to 12,829 s each on 16 vCPUs (AMD EPYC, Intel Xeon).", "r²SCAN response to a field in VASP, 3 runs (99 to 101 atoms): 1,960 to 2,627 s each on 16 vCPUs (AMD EPYC).", "r²SCAN+rVV10 force constants in VASP, 3 runs (99 to 101 atoms): 409 to 1,166 s each on 16 vCPUs (AMD EPYC, Intel Xeon).", "r²SCAN+rVV10 elastic constants in VASP, 6 runs (99 to 101 atoms): 1,334 to 5,867 s each on 16 vCPUs (AMD EPYC).", "HSE06 levels in VASP, 4 runs (99 to 101 atoms): 189 to 2,837 s each on 16 vCPUs (AMD EPYC).", "r²SCAN optical spectrum in VASP, 4 runs (99 to 101 atoms): 641 to 1,178 s each on 16 vCPUs (AMD EPYC).", "r²SCAN response to a field in VASP, with no result: 154 s on 16 vCPUs (AMD EPYC)."]}